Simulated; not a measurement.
{"material": "amorphous Zn₅₇Sn₂₉Mg₁₄ oxide", "family": "amorphous oxide semiconductors", "design": {"base": "Zn", "second": "Sn", "second_percent": 29, "third": "Mg", "third_percent": 14, "fourth": null, "fourth_percent": 0}, "nominal_atomic_percent": {"Mg": 6.11, "O": 56.33, "Sn": 12.66, "Zn": 24.89}, "method": "One cell of this glass, which learned potentials quenched from the melt and DFT then relaxed. One cell's values scatter about the glass's. Springs kept the hot anions from pairing. So fast a quench leaves more disorder than a real glass has, and the composition may really crystallise or unmix. VASP then calculated the cells in r²SCAN+rVV10 at one k-point, without spin. A cell counts as relaxed if no force is over 0.15 eV/Å. A learned potential proposes how the ions follow a strain or a field, and directions in which it slides are pinned. That can leave one cell's modulus a fifth too high. The moduli are Voigt's averages, an upper bound. Neighbours are counted within 1.32 times the cation's usual distance to its three nearest anions, and their means are over the cations. The mean bond length averages each kind of bond's median. The formation energy is from the elements' crystals and molecules, whose runs had their own cutoff and k-meshes, with no correction. The electrons' responses are plain r²SCAN's. ε∞ is from our DFT code, by perturbation theory on a 3×3×3 mesh, with the cells as VASP had relaxed them. The ions' part of κ is VASP's, with Born charges from a finite field at one k-point. The spectrum is VASP's, of independent electrons on a 3×3×3 mesh, with the empty bands raised by HSE06's shift. Tauc's line is fitted where α is 30,000 to 200,000 per cm, and no gap is given where it ends well below the cells' lowest transitions. The index is at 633 nm, from our DFT code's ε∞, with that spectrum's dispersion.", "check_against_measurements": {"summary": "Against measurements on dense films and bulk glasses of oxides and oxynitrides, this method's mean error, and its root-mean-square error in a change, were: density 1% low and 5% (45 cases); Young's modulus 18% low and 21% (29 cases); index 1% high and 3% (34 cases); dielectric constant κ 3% low and 37% (76 cases); Tauc gap 13% low and 23% (31 cases, and 1 with no value). Over amorphous materials of all sorts, they were 1% high and 2% for 50 bond lengths, and 1% high and 13% for 53 coordination numbers. No formation energy or thermal conductivity was compared. Those cases had ε∞ from VASP's finite field at one k-point, so the index and κ with our DFT code's ε∞ haven't been compared with measurements.", "properties": {"density": {"bar": "met", "least_change_taken_as_resolved": "12%"}, "Young's modulus": {"bar": "missed, with an error in a change of 21% (23% among films), against a bar of 11% and 64% for predicting no change", "least_change_taken_as_resolved": "26%"}, "refractive index": {"bar": "missed, with an error in a change of 4.1% among films, against a bar of 3.5% and 19% for predicting no change", "least_change_taken_as_resolved": "7%"}, "dielectric constant κ": {"bar": "missed, with an error in a change of 37% (45% among films), against a bar of 15% and 90% for predicting no change", "least_change_taken_as_resolved": "57%"}, "mean bond length": {"bar": "missed, with an error in a change of 2.7% among films, against a bar of 2% and 22% for predicting no change", "least_change_taken_as_resolved": "4%"}, "mean coordination number": {"bar": "missed, with an error in a change of 13% (15% among films), against a bar of 10% and 69% for predicting no change", "least_change_taken_as_resolved": "17%"}}}, "atoms_in_the_cell": {"Mg": 6, "O": 57, "Sn": 13, "Zn": 25}, "density_g_per_cm3": 5.667, "youngs_modulus_gpa": 112.145, "mean_coordination": 4.75, "mean_bond_length_angstrom": 2.026, "formation_energy_ev_per_atom": -1.802, "static_dielectric_constant": 13.227, "refractive_index": 2.048, "bulk_modulus_gpa": 104.156, "shear_modulus_gpa": 42.461, "electronic_dielectric_constant": 4.004, "hse06_gap_between_levels_at_gamma_ev": 2.537, "failures": [], "structure_from_the_learned_potential": {"cubic_cell_side_angstrom": 10.758, "positions_angstrom": {"Mg": [[5.535, 2.256, 2.252], [6.678, 5.115, 0.17], [0.073, 0.95, 0.713], [1.38, 6.141, 10.616], [8.886, 8.226, 6.924], [6.148, 5.926, 6.105]], "O": [[4.806, 1.363, 7.041], [6.323, 8.903, 10.664], [8.175, 0.067, 3.092], [7.191, 3.105, 3.031], [4.926, 9.842, 5.048], [0.092, 9.505, 3.226], [6.007, 0.551, 1.422], [8.973, 3.592, 8.11], [3.436, 9.458, 2.53], [10.624, 2.532, 10.177], [8.807, 0.528, 0.189], [7.077, 7.38, 6.947], [1.565, 7.676, 8.144], [2.233, 0.846, 4.686], [8.225, 3.665, 0.328], [5.49, 4.242, 9.619], [5.375, 4.094, 6.597], [7.664, 1.98, 5.971], [0.287, 6.529, 4.389], [10.321, 0.903, 5.095], [6.065, 9.744, 7.929], [3.728, 10.286, 10.143], [8.73, 8.574, 8.896], [3.105, 6.629, 3.193], [2.626, 7.826, 10.67], [6.644, 1.738, 8.965], [4.763, 7.266, 8.549], [10.291, 2.456, 2.199], [7.557, 4.957, 5.064], [7.952, 9.866, 5.969], [2.728, 5.299, 9.518], [5.43, 7.038, 4.562], [4.014, 2.763, 1.239], [7.573, 6.316, 9.638], [4.807, 4.25, 3.974], [2.163, 8.838, 5.367], [6.264, 9.012, 2.508], [2.533, 10.37, 7.745], [0.595, 10.289, 10.071], [3.281, 2.391, 9.272], [1.847, 1.069, 1.531], [1.928, 3.758, 3.818], [0.848, 7.082, 1.601], [2.515, 5.919, 6.193], [10.12, 3.588, 5.274], [8.963, 8.41, 1.255], [0.767, 1.697, 7.2], [1.397, 4.459, 1.167], [8.758, 7.969, 4.203], [9.655, 5.454, 2.34], [5.361, 1.635, 4.14], [6.852, 6.048, 2.224], [10.55, 9.204, 6.27], [9.963, 6.497, 6.924], [10.258, 5.698, 10.183], [4.71, 5.614, 0.918], [9.034, 0.897, 8.139]], "Sn": [[6.635, 8.008, 8.879], [4.934, 5.903, 2.869], [1.025, 7.367, 6.158], [8.471, 2.261, 9.63], [9.6, 2.266, 6.65], [1.287, 10.656, 6.188], [9.343, 9.976, 4.553], [10.12, 7.569, 2.756], [7.552, 9.94, 1.18], [2.095, 9.227, 9.351], [5.13, 2.906, 8.27], [10.196, 4.114, 0.829], [6.391, 3.189, 4.998]], "Zn": [[3.167, 4.596, 5.031], [4.438, 10.669, 8.315], [1.397, 5.5, 2.978], [9.624, 10.181, 9.275], [3.123, 6.273, 7.946], [6.178, 8.918, 6.088], [9.545, 5.387, 5.378], [4.173, 6.707, 10.248], [4.773, 9.695, 1.05], [7.036, 7.615, 3.49], [9.227, 5.465, 8.492], [2.457, 8.024, 1.849], [4.057, 0.835, 5.339], [8.584, 1.887, 2.704], [8.051, 4.844, 3.124], [3.735, 4.068, 10.59], [7.146, 0.535, 7.301], [3.36, 1.228, 0.209], [1.872, 10.545, 3.021], [2.296, 2.904, 2.12], [1.4, 2.27, 8.895], [3.778, 8.417, 4.351], [6.074, 10.605, 3.625], [0.472, 2.51, 4.112], [9.089, 7.294, 10.467]]}}, "structure_relaxed_by_dft": {"cubic_cell_side_angstrom": 10.746, "positions_angstrom": {"Mg": [[5.528, 2.244, 2.251], [6.675, 5.102, 0.173], [0.075, 0.946, 0.712], [1.38, 6.142, 10.597], [8.871, 8.224, 6.914], [6.157, 5.91, 6.098]], "O": [[4.808, 1.369, 7.031], [6.321, 8.891, 10.652], [8.158, 0.054, 3.082], [7.179, 3.098, 3.015], [4.906, 9.818, 5.047], [0.089, 9.504, 3.22], [6.004, 0.55, 1.414], [8.96, 3.591, 8.104], [3.439, 9.464, 2.528], [10.614, 2.531, 10.171], [8.801, 0.531, 0.197], [7.068, 7.367, 6.943], [1.562, 7.664, 8.143], [2.225, 0.851, 4.686], [8.219, 3.663, 0.333], [5.476, 4.259, 9.599], [5.357, 4.094, 6.577], [7.653, 1.987, 5.974], [0.291, 6.527, 4.385], [10.296, 0.912, 5.083], [6.064, 9.734, 7.923], [3.725, 10.271, 10.129], [8.723, 8.558, 8.89], [3.108, 6.645, 3.188], [2.625, 7.813, 10.658], [6.632, 1.753, 8.962], [4.746, 7.286, 8.55], [10.276, 2.462, 2.197], [7.557, 4.95, 5.05], [7.928, 9.852, 5.959], [2.724, 5.294, 9.499], [5.43, 7.018, 4.567], [4.015, 2.754, 1.236], [7.564, 6.3, 9.625], [4.8, 4.232, 3.958], [2.15, 8.827, 5.356], [6.252, 8.984, 2.509], [2.535, 10.355, 7.73], [0.598, 10.276, 10.066], [3.278, 2.389, 9.257], [1.841, 1.075, 1.534], [1.931, 3.75, 3.828], [0.855, 7.078, 1.597], [2.507, 5.907, 6.186], [10.126, 3.6, 5.287], [8.957, 8.398, 1.259], [0.755, 1.685, 7.207], [1.413, 4.46, 1.166], [8.758, 7.96, 4.206], [9.647, 5.457, 2.332], [5.359, 1.622, 4.135], [6.844, 6.041, 2.215], [10.53, 9.204, 6.27], [9.948, 6.5, 6.915], [10.248, 5.693, 10.17], [4.701, 5.59, 0.922], [9.021, 0.896, 8.13]], "Sn": [[6.632, 7.996, 8.872], [4.929, 5.892, 2.87], [1.019, 7.359, 6.161], [8.464, 2.257, 9.624], [9.585, 2.267, 6.641], [1.28, 10.65, 6.182], [9.323, 9.973, 4.547], [10.119, 7.567, 2.755], [7.544, 9.92, 1.183], [2.1, 9.217, 9.338], [5.121, 2.913, 8.259], [10.195, 4.114, 0.83], [6.387, 3.18, 4.981]], "Zn": [[3.179, 4.572, 5.044], [4.439, 10.659, 8.302], [1.412, 5.498, 2.988], [9.619, 10.169, 9.258], [3.139, 6.267, 7.926], [6.156, 8.901, 6.086], [9.536, 5.394, 5.359], [4.176, 6.689, 10.246], [4.767, 9.678, 1.042], [7.038, 7.594, 3.501], [9.218, 5.465, 8.474], [2.46, 8.032, 1.84], [4.049, 0.829, 5.335], [8.554, 1.867, 2.643], [8.049, 4.829, 3.11], [3.708, 4.057, 10.578], [7.132, 0.534, 7.288], [3.35, 1.219, 0.213], [1.868, 10.535, 3.022], [2.31, 2.906, 2.132], [1.397, 2.277, 8.89], [3.763, 8.389, 4.346], [6.056, 10.578, 3.624], [0.449, 2.518, 4.088], [9.078, 7.277, 10.463]]}}, "run_times": ["r²SCAN response to a field in our DFT code, 4 runs (98 to 101 atoms): 28 to 33 s each on one H100."]}